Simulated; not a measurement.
{"formula": "V6PdGa", "space_group": "Pm-3", "property": "magnetic ground state among collinear orders", "method": {"name": "r²SCAN", "program": "dft", "known_error": "On metals of V to Ni other than oxides and halides in our tests, it told rightly whether a magnet has a net moment or is an antiferromagnet in 82 of 96, made strong magnets' net moments 14% too large on average, and gave moments to 13 of 22 that have no magnetic order. Its competing phases and elements may have used any of our builds. Put on one zero, their energies agreed within 0.13 meV per atom in nine of ten, but about one magnetic run in fifty ended in another state."}, "notes": ["The moments are spins alone, and a site's is that within a sphere whose radius is about 0.4 of its atom's shortest bond.", "Plain r²SCAN's moments in the antiferromagnetic metals that we tested were about right where the measured ones are large, but 1 to 2 μB too high where those are about 2 μB or less. Plain r²SCAN also gives moments, small or large, to many metals that have no magnetic order."], "caution": "Some of these results are doubtful; see the notes after them.", "values": {"magnetic_order": "antiferromagnetic", "kind_of_order_is_decided_in_this_method": true, "net_moment_μB_per_formula_unit": 0.0, "site_moments_μB": {"V": [0.84, -0.84]}, "list_of_orders": [{"order": "the ground state's order (spins opposed in all of the V–V pairs at 2.38 Å and half at 2.92 Å)", "energy_meV_per_magnetic_atom": -10.7}, {"order": "spins opposed in all of the V–V pairs at 2.38 Å (0.9 μB on only 1/3 of the V)", "energy_meV_per_magnetic_atom": -3.9}, {"order": "spins opposed in half of the V–V pairs at 2.38 Å and half at 2.92 Å (0.2 to 0.8 μB on only 2/3 of the V)", "energy_meV_per_magnetic_atom": -2.6}, {"order": "parallel spins (0.3 μB on V)", "energy_meV_per_magnetic_atom": 0}]}, "structure": {"cell": {"a": 4.794}, "sites": [["V", "6f", 0.2494, 0, 0.5], ["Pd", "1a", 0, 0, 0], ["Ga", "1b", 0.5, 0.5, 0.5]], "relaxed_in": "r²SCAN", "starting_structure": "a calculated one, made by putting other elements into a structure from the Materials Project or the Crystallography Open Database and relaxing it with the learned potential PET-OMat"}, "ground_state": {"method": "r²SCAN", "program": "dft", "energy_above_hull_meV_per_atom": 21}, "notes_on_the_results": {"notes": ["By their coarse meshes of k-points, the list's energies can be several meV off.", "Spins are opposed in all of the V–V pairs at 2.40 Å and in half at 2.94 Å. The spins form alternating (111) layers, 1.4 Å apart.", "This is the lowest state found from 14 collinear starts. The list's distances and energies, per V, are from rougher runs with fewer k-points, on the structure relaxed from parallel spins. With the two compared states relaxed and with the full k-points, this state lies 13.9 meV per V below parallel spins. The list leaves out further states, from +0.7 up.", "In its magnetic order, a distortion strains the crystal by up to 0.6% and shifts atoms by up to 0.01 Å, which is averaged out in the structure that is given."]}}